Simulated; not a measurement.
{"formula": "BaSrAuP", "space_group": "F-43m", "property": "band gap", "method": {"name": "HSE06, without phonons or spin–orbit coupling, but for the values that name the coupling", "program": "dft", "known_error": "In our tests on 27 semiconductors to which it gave under 1 eV, HSE06 missed the measured gap by 0.2 eV on average."}, "notes": ["HSE06's band edges were sought on its k-mesh, at points where the ground state's bands lie at or near their edges, and where its own levels pointed to a narrower gap. So a place that symmetry doesn't fix is usually taken from those bands, and is only rough.", "The change that spin–orbit coupling makes to the gap is from HSE06 made self-consistent with it.", "Coordinates of k are in the reciprocal axes of the conventional cell."], "structure": {"cell": {"a": 7.657}, "sites": [["Ba", "4a", 0, 0, 0], ["Sr", "4b", 0.5, 0.5, 0.5], ["Au", "4c", 0.25, 0.25, 0.25], ["P", "4d", 0.75, 0.75, 0.75]], "relaxed_in": "r²SCAN+rVV10", "starting_structure": "a calculated one from the Alexandria database"}, "values": {"band_gap_eV": 0.96, "gap_type": "indirect", "valence_top_at": "L", "conduction_bottom_at": "near k = (0.45, 0, 0)", "least_direct_gap_eV": 1.33, "least_direct_gap_at": "near k = (0.45, 0, 0)", "band_gap_with_spin_orbit_eV": 0.91, "least_direct_gap_with_spin_orbit_eV": 1.27}, "ground_state": {"method": "r²SCAN+rVV10", "program": "dft", "energy_above_hull_meV_per_atom": 67, "band_gap_eV": 0.84, "band_gap_with_spin_orbit_eV": 0.78, "magnetic_order": "none"}, "run_times": {"this_property": ["HSE06 single point with band energies, 2 runs (4 atoms, bands at 2 k-points): 6 s (3×3×3 k-mesh) and 15 s (5×5×5 k-mesh) on 16 vCPUs (AMD EPYC).", "HSE06+SOC single point with band energies (4 atoms, 3×3×3 k-mesh, bands at 2 k-points): 25 s on 16 vCPUs (AMD EPYC).", "Together these used 12 vCPU-minutes."]}}